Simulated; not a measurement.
{"formula": "TlS", "space_group": "I4/mcm", "property": "an insulator's gap by self-consistent GW, the same whatever the starting functional", "method": {"name": "QSGW, starting from the crystal as relaxed in r²SCAN+rVV10", "program": "VASP 6.6.1; our DFT code", "as_run": ["QSGW, by VASP on top of our DFT code's G₀W₀, on the structure that r²SCAN+rVV10 relaxed in our DFT code, without spin–orbit coupling or phonons. Starting from HSE06, the levels and orbitals are iterated in both G and the screening."], "by_quantity": ["band gap, least direct gap: QSGW"], "in_general": "Quasiparticle self-consistent GW iterates the levels and orbitals until they reproduce themselves, so it doesn't depend on the starting functional. Its screening lacks the attraction between electrons and holes and is too weak, so its gaps were 0.55 eV wider than measured ones on average over 154 crystals (Großmann and colleagues, 2025). Spin–orbit coupling and phonons, which both narrow gaps, are left out. Our DFT code calculates the first step and VASP the further cycles. Our own scripts extrapolate the first step in plane waves and k-points, add the cycles' change, corrected for their coarse mesh, and interpolate onto denser bands."}, "notes": ["QSGW, by VASP on top of our DFT code's G₀W₀, on the structure that r²SCAN+rVV10 relaxed in our DFT code, without spin–orbit coupling or phonons. Starting from HSE06, the levels and orbitals are iterated in both G and the screening."], "values": {"band_gap_by_QSGW_in_eV": 1.66, "least_direct_gap_by_QSGW_in_eV": 2.21}, "structure": {"cell": {"a": 7.761, "c": 6.855}, "sites": [["Tl", "4a", 0, 0, 0.25], ["Tl", "4b", 0, 0.5, 0.25], ["S", "8h", 0.1745, 0.6745, 0]], "relaxed_in": "r²SCAN+rVV10", "starting_structure": "a measured one from the Crystallography Open Database"}, "notes_on_the_results": {"notes": ["Band gap by QSGW: 1.66 eV, indirect, from the zone-boundary point k = (1, 0, 0) to a point near k = (0.5, 0.5, 0.26). The least direct gap is 2.21 eV, at the zone-boundary point k = (1, 0, 0). Here k is in the reciprocal axes of the conventional cell.", "Between the two edge states HSE06 gives a gap of 1.07 eV, one step of GW from it gives 1.51 and QSGW gives 1.66.", "Spin–orbit coupling narrows r²SCAN's gap by 0.02 eV, which isn't included."], "on_the_method": {"caveats": ["The numerical error is about ±0.12 eV, its largest part from the first step's extrapolations."], "uncertainty_of_the_calculation": {"band gap": "0.12 eV"}}}, "run_times": {"this_calculation": ["Our DFT code, G₀W₀@HSE06 quasiparticle energies with their ground state (8 atoms, 32 k-points, 507 bands, 100 eV screening cutoff): 13 min on 4 vCPUs (Intel Xeon).", "Our DFT code, G₀W₀@HSE06 quasiparticle energies with their ground state (8 atoms, 4×4×4 k-mesh, 507 bands, 100 eV screening cutoff): 6.2 min on 16 vCPUs (AMD EPYC).", "Our DFT code, G₀W₀@r²SCAN quasiparticle energies with their ground state, 4 runs (8 atoms, 4 k-points): from 47 s (507 bands, 100 eV screening cutoff) to 14 min (2,019 bands, 260 eV screening cutoff) on 4 vCPUs (Intel Xeon), summing to 21 min.", "Our DFT code, r²SCAN+rVV10 single point with band energies (8 atoms, 5×5×5 k-mesh, bands at 8 k-points): 14 s on 4 vCPUs (Intel Xeon).", "Our DFT code, r²SCAN single point, 2 runs (8 atoms): 4 s (45 k-points) and 8 s (192 k-points) on 4 vCPUs (Intel Xeon).", "Our DFT code, r²SCAN single point with band energies, 5 runs (8 atoms, 5×5×5 k-mesh): from 9 s (bands at 2 k-points) to 15 s (bands at 12 k-points) on 4 vCPUs (Intel Xeon), summing to 60 s.", "Our DFT code, r²SCAN+SOC single point with band energies (8 atoms, 72 k-points, with a search for the band edges over many further k-points): 28 s on 16 vCPUs (AMD EPYC)."]}}